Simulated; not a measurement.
{"material": "amorphous SiO₂/largely crystalline HfO₂ with an oxide layer of 75% Li and 25% Pr", "family": "dipole layers between amorphous silica and largely crystalline hafnia", "design": {"dopant": "Pr", "codopant": "Li", "share": 75}, "added_cations_1e14_per_cm2": {"Li": 5.44, "Pr": 1.81}, "method": "Learned potentials made this structure. NEP89 quenched the two films, and PET-MAD relaxed them, and then, with every mass set to 25 u, melted the middle of the stack at 5000 K, held it at 3200 K for 4.5 ps, cooled it to 1400 K in 9 ps and then to 100 K, and relaxed it. r²SCAN in our DFT code at 500 eV (PAW, Γ point, dipole correction) then relaxed it for up to 12 steps, towards 0.12 eV/Å. Atoms tagged 0 stayed where the potentials put them, and those tagged 2 moved as one body. The undoped stacks' and crystalline oxides' values were calculated beforehand in our DFT code, with the same PAW files. A threshold shift is the vacuum step of a blank, which is the same stack with a layer of HfO₂, less this stack's. The learned potential is poor for open 4f shells, so it melted La in place of Pr, and only the DFT relaxation tells the two apart. There Pr is trivalent, with its 4f electrons held in the core, so their levels are left out of the gap.", "check_against_measurements": "This method missed its check: for six elements, differences between mean shifts were 0.32 V off, where 0.25 was allowed and predicting no change gives 0.44. That supports a large change's direction, and not its size. The other quantities are unchecked. No measured shift was compared for Li. No measured shift was compared for Pr.", "limits": "There is no silicon channel, gate metal or fixed charge, and the layer was put at the interface by hand. The potentials have no explicit long-range electrostatics. PET-MAD's energies favour large dipoles more than r²SCAN's do, so it probably exaggerates differences between layers. The slab's free faces can set its gap. The melt's height is fixed by an assumed volume for each oxide, which the added thickness mostly repeats.", "note": "This is one small glass. Its step scatters from glass to glass by 0.6 to 1.2 V, depending on the layer, so only the mean of many is a prediction. A state's shares are as our DFT code divides it among the atoms, and another division would give other shares.", "caution": "Some of these results are doubtful; see the notes after them.", "zero_of_the_shifts": "The blank only adds HfO₂ to HfO₂, which should shift nothing, yet its vacuum step lies 0.26 ± 0.05 V from that of the stack with no layer, for an unknown cause. So the zero of these shifts is unsure by about that much, and those from the blank were mostly more negative than the measured ones.", "threshold_shift_of_all_cells_V": {"mean": -0.906, "standard_error": 0.068, "cells": 128, "mean_from_the_stack_with_no_layer": -0.641}, "r2SCAN": {"vacuum_step_hafnia_less_silica_eV": -0.715, "slab_gap_eV": 4.493, "highest_filled_state_shares": {"O": 0.94, "Si": 0.0, "Hf": 0.04, "Li": 0.01, "Pr": 0.01}, "lowest_empty_state_shares": {"O": 0.4, "Si": 0.0, "Hf": 0.6, "Li": 0.0, "Pr": 0.0}, "threshold_shift_V": -0.93, "largest_force_left_eV_per_angstrom": 0.035, "dopants": {"Li": {"effective_coordination_number": 3.25, "oxygen_bond_angstrom": 1.945, "share_of_its_oxygens_on_Si": 0.45, "share_of_its_oxygens_on_Hf": 0.59}, "Pr": {"effective_coordination_number": 5.36, "oxygen_bond_angstrom": 2.415, "share_of_its_oxygens_on_Si": 0.6, "share_of_its_oxygens_on_Hf": 0.5}}, "Si_O_Si_bridges": 44, "oxygens_on_one_Si": 8, "O_O_bonds": 0}, "structure_from_the_learned_potentials": {"cell_angstrom": [10.5, 10.5, 28.0], "elements": "O O O O O O Si Si Si O O O Si O Si Si Si Si O O O O O Si O O O Si O O Si O O O Si O O O Si O O Si O O O O O Si Si O Si O O O O O Si O O Si O Si O Si Si Si O O Si O O O O Hf Hf O Hf Hf O O Hf O O O Hf O O O O O O O Hf O Hf O O O O O Hf Hf O O O Hf Hf Hf O Hf O Hf O O O Hf O Hf O O O O O Hf O O O O O Hf O O Hf O Hf O O O Hf O O Hf Hf O O Li Pr O Li Pr Li O Li Li O O O Li", "tags": "11001100000011010001100001110101101101101100000100001011100001010101011112222112122221212122212121222122211211112112121221211112221211111111221211111111111111", "positions_angstrom": [[0.703, 5.686, 12.592], [5.0, 4.028, 11.816], [2.245, 6.961, 6.088], [9.739, 0.756, 5.301], [2.271, 9.71, 11.89], [6.9, 7.813, 12.076], [4.377, 3.445, 6.869], [8.325, 4.834, 6.65], [2.793, 5.748, 7.016], [3.972, 4.904, 6.237], [1.731, 2.239, 8.939], [9.006, 8.667, 5.629], [6.568, 9.352, 11.974], [4.965, 9.598, 12.403], [6.05, 4.673, 8.877], [8.997, 9.799, 13.776], [5.438, 9.182, 6.705], [8.047, 7.608, 6.426], [8.058, 1.578, 7.072], [2.986, 2.482, 11.3], [3.868, 7.959, 10.626], [2.16, 9.079, 7.838], [0.265, 2.458, 6.878], [9.608, 6.411, 8.66], [4.755, 3.789, 8.429], [6.968, 4.106, 10.105], [1.625, 5.566, 15.12], [0.751, 10.159, 11.429], [3.973, 8.956, 6.03], [0.737, 3.817, 10.749], [6.451, 1.424, 6.95], [7.171, 2.542, 12.455], [2.796, 4.174, 13.307], [10.213, 9.863, 7.508], [0.841, 5.407, 10.994], [0.699, 1.241, 11.14], [1.187, 9.284, 5.431], [5.31, 5.952, 9.731], [3.814, 3.151, 12.536], [9.506, 5.06, 7.762], [9.968, 6.002, 10.222], [1.328, 4.71, 13.79], [5.422, 9.258, 8.348], [1.712, 4.614, 7.488], [3.032, 2.526, 6.755], [6.487, 8.022, 6.299], [5.645, 2.652, 6.238], [3.723, 6.531, 9.878], [9.346, 2.083, 6.212], [3.34, 6.514, 8.329], [2.411, 8.58, 6.302], [6.914, 4.845, 7.496], [7.497, 10.152, 13.066], [8.411, 7.38, 8.035], [0.496, 9.405, 10.001], [10.154, 9.862, 12.577], [1.571, 2.451, 10.539], [0.404, 7.352, 8.432], [8.251, 6.157, 5.712], [1.647, 2.975, 7.51], [6.047, 0.08, 6.146], [3.75, 9.447, 11.296], [5.942, 1.275, 8.482], [6.627, 3.877, 11.756], [10.173, 9.781, 5.887], [5.567, 10.478, 9.391], [8.738, 3.546, 5.728], [7.368, 5.084, 12.565], [0.667, 8.96, 8.452], [6.689, 10.092, 10.508], [4.136, 0.063, 10.161], [4.449, 2.225, 13.657], [3.698, 6.617, 16.954], [2.012, 4.427, 21.166], [9.009, 4.421, 21.173], [0.26, 0.286, 20.875], [0.265, 7.011, 22.268], [7.215, 8.09, 18.428], [5.533, 9.46, 19.036], [7.263, 5.536, 20.888], [9.164, 0.219, 17.061], [7.263, 0.287, 20.882], [5.514, 5.867, 22.699], [0.244, 3.007, 20.684], [3.761, 1.758, 22.268], [9.001, 8.311, 14.379], [2.01, 0.618, 22.685], [5.683, 5.107, 15.2], [5.509, 3.055, 22.652], [3.722, 9.357, 17.094], [2.02, 8.311, 22.631], [3.779, 8.26, 20.679], [0.256, 1.759, 22.267], [0.291, 3.485, 14.057], [3.77, 7.013, 22.267], [0.453, 1.4, 16.895], [9.016, 8.308, 22.645], [8.929, 5.517, 15.114], [2.016, 5.871, 22.691], [2.004, 3.057, 22.634], [5.515, 9.672, 21.163], [0.327, 2.774, 18.583], [9.012, 0.613, 22.692], [3.765, 0.287, 20.873], [5.52, 8.309, 22.642], [7.352, 2.671, 18.436], [5.472, 0.13, 17.4], [5.515, 4.422, 21.175], [2.011, 9.41, 19.071], [3.761, 2.764, 18.515], [8.934, 9.436, 18.816], [5.306, 5.438, 17.088], [5.507, 0.612, 22.69], [0.361, 9.398, 17.047], [1.951, 6.908, 18.725], [7.259, 1.759, 22.275], [7.242, 1.145, 16.997], [9.011, 9.672, 21.166], [2.043, 1.625, 18.868], [9.018, 5.865, 22.696], [3.769, 3.008, 20.686], [9.147, 0.427, 14.952], [3.767, 5.535, 20.883], [2.063, 0.123, 17.476], [7.802, 3.702, 16.764], [2.03, 4.182, 18.986], [5.714, 4.22, 18.821], [9.003, 3.056, 22.65], [7.257, 3.006, 20.69], [2.013, 9.676, 21.159], [0.185, 6.656, 16.97], [0.262, 5.533, 20.882], [3.733, 7.955, 18.559], [8.916, 6.874, 18.752], [9.046, 5.374, 17.173], [0.297, 4.06, 17.04], [9.127, 1.618, 18.622], [6.905, 9.164, 16.804], [1.944, 5.482, 17.181], [5.514, 1.675, 18.765], [0.259, 8.258, 20.682], [7.268, 7.012, 22.274], [0.169, 8.002, 18.531], [7.269, 8.257, 20.684], [3.736, 1.323, 16.986], [5.933, 1.268, 13.13], [7.147, 6.797, 14.333], [3.661, 4.05, 16.943], [10.353, 6.963, 14.985], [8.446, 3.387, 14.335], [6.97, 6.353, 11.083], [8.909, 4.207, 19.029], [0.811, 2.742, 15.654], [4.334, 3.67, 14.992], [7.203, 6.39, 17.073], [5.508, 6.911, 18.767], [2.381, 5.847, 10.562], [7.156, 5.549, 19.111]]}, "structure_after_r2SCAN": {"cell_angstrom": [10.5, 10.5, 28.0], "elements": "O O O O O O Si Si Si O O O Si O Si Si Si Si O O O O O Si O O O Si O O Si O O O Si O O O Si O O Si O O O O O Si Si O Si O O O O O Si O O Si O Si O Si Si Si O O Si O O O O Hf Hf O Hf Hf O O Hf O O O Hf O O O O O O O Hf O Hf O O O O O Hf Hf O O O Hf Hf Hf O Hf O Hf O O O Hf O Hf O O O O O Hf O O O O O Hf O O Hf O Hf O O O Hf O O Hf Hf O O Li Pr O Li Pr Li O Li Li O O O Li", "tags": "11001100000011010001100001110101101101101100000100001011100001010101011112222112122221212122212121222122211211112112121221211112221211111111221211111111111111", "positions_angstrom": [[0.731, 5.758, 12.493], [5.064, 3.958, 11.649], [2.245, 6.961, 6.088], [9.739, 0.756, 5.301], [2.248, 9.718, 11.883], [6.878, 7.812, 11.979], [4.377, 3.445, 6.869], [8.325, 4.834, 6.65], [2.793, 5.748, 7.016], [3.972, 4.904, 6.237], [1.731, 2.239, 8.939], [9.006, 8.667, 5.629], [6.523, 9.345, 11.927], [4.933, 9.587, 12.375], [6.05, 4.673, 8.877], [8.958, 9.843, 13.67], [5.438, 9.182, 6.705], [8.047, 7.608, 6.426], [8.058, 1.578, 7.072], [2.983, 2.466, 11.241], [3.837, 7.948, 10.621], [2.16, 9.079, 7.838], [0.265, 2.458, 6.878], [9.608, 6.411, 8.66], [4.755, 3.789, 8.429], [7.037, 4.093, 10.028], [1.68, 5.64, 14.918], [0.741, 10.173, 11.398], [3.973, 8.956, 6.03], [0.714, 3.819, 10.718], [6.451, 1.424, 6.95], [7.237, 2.504, 12.353], [2.896, 4.273, 13.126], [10.213, 9.863, 7.508], [0.846, 5.411, 10.921], [0.677, 1.256, 11.135], [1.187, 9.284, 5.431], [5.323, 5.953, 9.72], [3.859, 3.161, 12.415], [9.506, 5.06, 7.762], [9.952, 6.001, 10.206], [1.414, 4.756, 13.622], [5.422, 9.258, 8.348], [1.712, 4.614, 7.488], [3.032, 2.526, 6.755], [6.487, 8.022, 6.299], [5.645, 2.652, 6.238], [3.732, 6.523, 9.869], [9.346, 2.083, 6.212], [3.34, 6.514, 8.329], [2.411, 8.58, 6.302], [6.914, 4.845, 7.496], [7.439, 10.153, 13.009], [8.411, 7.38, 8.035], [0.503, 9.415, 9.981], [10.099, 9.846, 12.473], [1.552, 2.456, 10.527], [0.404, 7.352, 8.432], [8.251, 6.157, 5.712], [1.647, 2.975, 7.51], [6.047, 0.08, 6.146], [3.719, 9.441, 11.277], [5.942, 1.275, 8.482], [6.69, 3.837, 11.662], [10.173, 9.781, 5.887], [5.534, 10.485, 9.379], [8.738, 3.546, 5.728], [7.415, 5.058, 12.447], [0.667, 8.96, 8.452], [6.657, 10.115, 10.487], [4.094, 0.051, 10.132], [4.469, 2.241, 13.549], [3.672, 6.694, 16.674], [1.998, 4.482, 20.839], [8.995, 4.476, 20.845], [0.246, 0.34, 20.547], [0.251, 7.065, 21.94], [7.201, 8.143, 18.102], [5.516, 9.516, 18.712], [7.249, 5.591, 20.56], [9.165, 0.291, 16.806], [7.249, 0.342, 20.554], [5.5, 5.922, 22.371], [0.23, 3.062, 20.356], [3.747, 1.812, 21.94], [8.993, 8.4, 14.35], [1.996, 0.672, 22.357], [5.617, 5.194, 14.933], [5.495, 3.11, 22.325], [3.711, 9.419, 16.768], [2.006, 8.365, 22.303], [3.765, 8.314, 20.352], [0.242, 1.814, 21.939], [0.439, 3.479, 13.834], [3.756, 7.067, 21.94], [0.445, 1.464, 16.606], [9.002, 8.362, 22.317], [9.023, 5.551, 14.834], [2.002, 5.925, 22.363], [1.99, 3.112, 22.306], [5.502, 9.727, 20.836], [0.326, 2.815, 18.278], [8.998, 0.667, 22.365], [3.751, 0.342, 20.545], [5.506, 8.364, 22.315], [7.343, 2.723, 18.119], [5.454, 0.184, 17.079], [5.501, 4.476, 20.848], [2.01, 9.47, 18.742], [3.754, 2.798, 18.207], [8.908, 9.493, 18.498], [5.274, 5.514, 16.815], [5.493, 0.667, 22.363], [0.353, 9.464, 16.743], [1.945, 6.973, 18.467], [7.245, 1.813, 21.947], [7.238, 1.184, 16.708], [8.997, 9.726, 20.838], [2.04, 1.666, 18.561], [9.004, 5.92, 22.369], [3.755, 3.063, 20.359], [9.14, 0.585, 14.713], [3.753, 5.589, 20.555], [2.06, 0.18, 17.15], [7.851, 3.72, 16.427], [2.017, 4.222, 18.685], [5.726, 4.268, 18.5], [8.989, 3.11, 22.323], [7.243, 3.06, 20.362], [2.0, 9.731, 20.832], [0.198, 6.713, 16.698], [0.248, 5.588, 20.554], [3.723, 8.033, 18.244], [8.906, 6.936, 18.441], [9.067, 5.429, 16.884], [0.303, 4.111, 16.749], [9.118, 1.674, 18.342], [6.838, 9.196, 16.475], [1.948, 5.545, 16.954], [5.5, 1.723, 18.448], [0.245, 8.313, 20.354], [7.254, 7.067, 21.947], [0.164, 8.067, 18.222], [7.255, 8.311, 20.357], [3.722, 1.396, 16.663], [5.992, 1.29, 13.106], [7.195, 6.774, 14.17], [3.656, 4.116, 16.667], [10.403, 7.023, 14.739], [8.606, 3.362, 14.128], [6.989, 6.338, 11.014], [8.885, 4.263, 18.708], [0.932, 2.784, 15.431], [4.33, 3.733, 14.816], [7.208, 6.436, 16.743], [5.503, 6.969, 18.452], [2.392, 5.804, 10.5], [7.163, 5.603, 18.789]]}, "notes_on_the_results": {"known_limit": "Where our DFT code holds a lanthanide's 4f shell in the core, it uses pslibrary's PAW files with an added f projector. That projector was set by agreement with VASP, so a repeat in VASP isn't wholly independent. "}, "run_times": ["melt and quench of 2 cells with the learned potential PET-MAD, 64 runs (158 atoms): 2,025 to 6,160 s each on 4 vCPUs (AMD EPYC, Intel Xeon).", "r²SCAN relaxation in our DFT code, 128 runs (158 atoms): 114 to 981 s each on 16 vCPUs (AMD EPYC, Intel Xeon).", "HSE06 single point in our DFT code, 4 runs (158 atoms): 711 to 928 s each on 16 vCPUs (Intel Xeon)."]}